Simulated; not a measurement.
{"formula": "TaC", "space_group": "Fm-3m", "property": "relaxed structure and ground state", "method": {"name": "r²SCANh", "program": "dft", "in_general": "The crystal is relaxed with density functional theory in a plane-wave PAW code, using r²SCANh, a hybrid of r²SCAN with a tenth of exact exchange, with spin. DFT starts from a learned potential's guess (PET-MAD or PET-OMat) where that lies near the starting structure, and from the starting structure too where the guess goes far. A few collinear magnetic orders are tried wherever a moment survives, and the relaxation keeps the starting symmetry unless such an order lowers it. All this is at 0 K, for perfectly ordered crystals, without zero-point energy, spin–orbit coupling, a Hubbard U or long-range dispersion forces. Here r²SCAN relaxes each crystal first and searches its magnetic orders. r²SCANh then relaxes it again on a coarser k-mesh, and its energy is corrected to the usual mesh by the change that r²SCAN shows between the two. That leaves an error of about 2 meV per atom in an insulator, and up to 20 in a metal. Where both functionals give a crystal no moments and a gap of over 0.15 eV, and r²SCAN shows that the coarser mesh displaces its structure, that is corrected in the same way."}, "notes": ["r²SCANh began from r²SCAN's result, and ran on a coarser k-mesh. Its energy is corrected to the usual mesh by the change that r²SCAN shows between the two, which in a metal leaves it uncertain by 5 to 20 meV per atom."], "structure": {"cell": {"a": 4.454}, "sites": [["Ta", "4a", 0, 0, 0], ["C", "4b", 0.5, 0.5, 0.5]], "relaxed_in": "r²SCANh", "starting_structure": "a measured one from the Crystallography Open Database", "before_relaxation": {"space_group": "Fm-3m", "cell": {"a": 4.454}, "sites": [["Ta", "4a", 0, 0, 0], ["C", "4b", 0.5, 0.5, 0.5]]}}, "values": {"volume_Å3_per_atom": 11.04, "density_g_per_cm3": 14.51, "formation_energy_eV_per_atom": -0.714, "band_gap_eV": 0.0, "magnetic_order": "none"}, "measured": ["Measured at an unlisted temperature: a = 4.454 Å (Wyckoff, Crystal Structures, volume 1, 1963; COD 9008731). The relaxed volume is the same."], "notes_on_the_results": {"notes": ["Relaxed TaC: space group Fm-3m, 2 atoms in the primitive cell, 11.04 Å³ per atom, 14.51 g/cm³", "Neighbours: Ta has 6 C at 2.23 Å and 12 Ta at 3.15 Å [TaC₆ octahedron]. C has 6 Ta at 2.23 Å.", "Formation energy: −0.714 eV per atom, from bcc Ta (space group Im-3m) and graphite (space group P6_3/mmc).", "Magnetism: no moments. No lower state with moments came from a search in r²SCAN, or from a start with high spins in r²SCANh.", "r²SCAN had relaxed the crystal to 11.11 Å³ per atom.", "Band gap (r²SCANh): none, so it is a metal."]}, "run_times": {"this_calculation": ["r²SCAN single point, 6 runs (2 atoms): from 1 s (2,000 k-points) to 6 s (13×13×13 k-mesh, spin-polarised, light settings) on 4 vCPUs, summing to 17 s.", "r²SCAN relaxation, 2 runs (2 atoms, 4 steps): 5 s (16×16×16 k-mesh) and 7 s (21×21×21 k-mesh) on 4 vCPUs (AMD EPYC).", "r²SCANh single point, 3 runs (2 atoms, 2,000 k-points): from 13 s to 32 s (spin-polarised) on 16 vCPUs (AMD EPYC), summing to 72 s.", "r²SCANh relaxation (2 atoms, 2,000 k-points, 4 steps): 45 s on 16 vCPUs (AMD EPYC).", "Together these used 33 vCPU-minutes."]}}